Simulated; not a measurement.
{"formula": "TaAl", "space_group": "Cmcm", "property": "optical response and colour of a metal", "method": {"name": "r²SCAN", "program": "dft", "known_error": "In our tests on 21 metals, its reflectance near 633 nm missed the measured one by 4 percentage points in the median, but by 19 to 28 in copper, TiN and AuAl₂, and in an earlier test by 38 in VN."}, "notes": ["The spectrum is that of independent particles, without local fields or spin–orbit coupling. The free electrons' damping isn't calculated, but taken as 0.1 eV. The transitions between bands are smeared by 0.1 eV, and their lifetimes, which would smooth peaks and dips, are left out.", "A reflectance is a flat surface's at normal incidence, and the colour is that of its mirror reflection in daylight. They and ε are means over polarisations. The film is free-standing and has that mean ε, and the sunlight is AM1.5G. The sphere is far smaller than the wavelength, and a value for a range is a mean over photon energy. The dip is the lowest clear local minimum from 390 to 750 nm, and its place is only rough.", "The lowest plasmon is taken as the first energy at which ε₁ rises through zero with an ε₂ under 2, or under 5 if that zero is sharp. The strongest peak of energy loss can lie far higher. Over 8 eV ε₁ often grazes zero, so the plasmon can be many eV wide, and another zero could have counted. Its energy hasn't been tested against measurement."], "caution": "The crystal's structure or ground state is in some doubt; see the notes after the results.", "structure": {"cell": {"a": 2.898, "b": 10.478, "c": 4.356}, "sites": [["Ta", "4c", 0, 0.1717, 0.25], ["Al", "4c", 0, 0.4312, 0.25]], "relaxed_in": "r²SCAN", "starting_structure": "a guess, made by putting other elements into a known structure and scaling its cell"}, "values": {"unscreened_plasma_energy_of_free_electrons_eV": 4.81, "least_unscreened_plasma_energy_over_polarisations_eV": 4.41, "polarisation_of_plasmon_and_onset": "along c", "lowest_plasmon_eV": 19.25, "interband_onset_eV": null, "reflectance_percent": {"450 nm": 47, "550 nm": 53, "633 nm": 56, "650 nm": 56}, "permittivity_at_633_nm": {"ε1": 1.8, "ε2": 26}, "dip_in_reflectance": {"wavelength_nm": 480, "reflectance_percent": 47}, "interband_ε2": {"0.5 eV": 25, "0.75 eV": 29, "1 eV": 30, "1.25 eV": 23, "1.5 eV": 24, "2 eV": 25, "3 eV": 18, "5 eV": 12}, "colour_CIELAB": {"L*": 78, "a*": 2, "b*": 6, "C*": 6}, "sunlight_absorbed_by_an_opaque_piece_percent": 44, "daylight_through_a_10_nm_film_percent": 22, "width_of_hyperbolic_range_eV": 0.0, "absorption_of_a_small_sphere_in_water_um2_per_um3": {"400 to 700 nm": 12, "700 to 1350 nm": 5.0}, "mean_interband_ε2_from_800_to_2500_nm": 26}, "ground_state": {"method": "r²SCAN", "program": "dft", "energy_above_hull_meV_per_atom": 75, "magnetic_order": "none"}, "notes_on_the_results": {"notes": ["The free electrons' plasma energy is 4.81 eV (4.6 along a, 4.4 along b and 5.4 along c). The plasmon is given for light polarised along c, where the crystal conducts best. That polarisation's ε₁ first rises through zero at 1.25 eV, but with an ε₂ of 23 that is too damped to count as a plasmon. The lowest zero that is sharp, or has little loss, is the plasmon at 19.25 eV.", "Up to 8 eV, the mean ε₂ of the transitions between bands has local peaks of 30 at 0.9 eV and 27 at 1.8 eV. For light polarised along c, the ε₂ of the transitions between bands is already over 1 at 0.3 eV, the lowest energy that is looked at, so no onset is given. A clear window, in which it stays under 1 just above the plasmon, is looked for only where the plasmon lies under 5 eV.", "At 633 nm, by axis, ε is 0.87 + 33i along a, 3.7 + 19i along b and 0.94 + 24i along c. Depending on the polarisation, it reflects 61% along a, 50% along b and 56% along c, a contrast of 11 points.", "The absorption of a small sphere of it in water has no strong, clear peak between 0.5 and 5 eV, but rises to 48 μm² per μm³ by 5 eV. The sphere's plasmon needs ε₁ near −3.5 and a small ε₂.", "From 2.96 eV to 5.10 eV, ε₁ is negative for one polarisation and positive for another, and that is the widest of several such stretches. But to count as hyperbolic it has to be larger in size than ε₂ in both, and no such range is 0.05 eV wide. Within that stretch it comes nearest at 4.11 eV, where ε is 0.06 + 12i along a, 5.0 + 16i along b and −4.7 + 15i along c.", "The remaining notes are on the crystal's structure and ground state.", "The crystal's relaxation moved far from the starting structure.", "Another structure of this formula, one built by analogy with a form of VAl, in space group Cmmm, lies 24 meV per atom below the crystal."]}, "run_times": {"this_property": ["r²SCAN single point with independent-particle optics (4 atoms, 900 k-points, 450-point k-mesh for the optics, 48 bands, k·p interpolation between the k-points): 32 s on 4 vCPUs (AMD EPYC)."]}}